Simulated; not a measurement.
{"formula": "La2ZnAl2", "space_group": "C2/m", "property": "magnetic ground state among collinear orders", "method": {"name": "r²SCAN", "program": "dft", "known_error": "On metals with no moment on V to Ni or in an f shell in our tests, it told rightly whether a magnet has a net moment or is an antiferromagnet in 4 of 7, gave moments to 7 of 18 that have no magnetic order, and made weak magnets' moments several times too large. Its competing phases and elements may have used any of our builds. Put on one zero, their energies agreed within 0.13 meV per atom in nine of ten, but about one magnetic run in fifty ended in another state."}, "notes": ["The moments are spins alone, and a site's is that within a sphere whose radius is about 0.4 of its atom's shortest bond.", "A label such as La1 counts that element's sites, in the structure's order."], "caution": "Some of these results are doubtful; see the notes after them.", "values": {"magnetic_order": "antiferromagnetic", "kind_of_order_is_decided_in_this_method": true, "net_moment_μB_per_formula_unit": 0.0, "site_moments_μB": {"La1": [0.02, -0.02], "La2": [0.1, -0.1]}, "list_of_orders": [{"order": "an opposed order", "energy_meV_per_magnetic_atom": -2.0}, {"order": "the ground state's order (spins opposed in all of the La2–La2 pairs at 3.53 Å and none at 3.88 Å)", "energy_meV_per_magnetic_atom": -1.3}, {"order": "parallel spins", "energy_meV_per_magnetic_atom": 0}, {"order": "spins opposed in all of the La2–La2 pairs at 3.53 Å and half at 3.88 Å", "energy_meV_per_magnetic_atom": 3.4}]}, "structure": {"cell": {"a": 11.018, "b": 4.722, "c": 11.238, "beta": 118.91}, "sites": [["La", "4i", 0.0175, 0, 0.3331], ["La", "4i", 0.1831, 0, 0.093], ["Zn", "4i", 0.2713, 0, 0.6467], ["Al", "4i", 0.3587, 0, 0.4418], ["Al", "4i", 0.4971, 0, 0.121]], "relaxed_in": "r²SCAN", "starting_structure": "a calculated one from the Alexandria database"}, "ground_state": {"method": "r²SCAN", "program": "dft", "energy_above_hull_meV_per_atom": 26}, "notes_on_the_results": {"notes": ["By their coarse meshes of k-points, the list's energies can be several meV off.", "Spins are opposed in all of the La2–La2 pairs at 3.53 Å and in none at 3.88 Å. Each spin is spread over several atoms or lies between them. The spin density's absolute value adds up to 0.48 μB per formula unit, and the moments within atomic spheres, without their signs, to 0.12. The state that counts as parallel spins has a net moment of 0.27 μB per formula unit, though part of that state's own spin density is opposed, so that its absolute value adds up to 0.40. DFT often gives a metal weak moments that the real one lacks, so this one's may not be real.", "This is the lowest state found from 16 collinear starts. The list's distances and energies, per magnetic atom, are from rougher runs with fewer k-points, on the structure relaxed from parallel spins. With the full k-points, and relaxed only where that promised a gain, this state lies 3.9 meV per magnetic atom below parallel spins. Relaxing this order promised next to no gain, so its structure is the one to which the parallel start relaxed. Most of the moment lies outside the spheres of the atoms that count as magnetic, so these energies aren't couplings between those atoms' spins. The list leaves out the starts that lost their opposed spins, or that were compared only on other k-points. With the full k-points, the start that is lowest in the list ends 0.8 meV per magnetic atom above this order, before either is relaxed. On the structure relaxed from parallel spins, this order lies 3.9 meV per magnetic atom below them with the full k-points, and 3.7 below them with a finer mesh. The atoms that count as magnetic here are half of the La."]}}